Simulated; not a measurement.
{"formula": "Tl3CdFe2F9", "space_group": "C2", "property": "magnetic ordering temperature, exchange couplings and magnons", "method": {"name": "r²SCAN+U (U = 2.5 eV on Fe) fit to collinear orders' energies, with a classical Monte Carlo", "program": "The DFT code and UppASD 6.0.2", "known_error": "On oxides and fluorides with a U it was mostly too low, and came within a quarter of the measured ordering temperature for 7 of 9 in our first test but only 1 of 11 in a second, where it gave 0.1 to 2 times the measured one, and it was far too high for a ferromagnetic iodide."}, "notes": ["The couplings are from the energies of collinear orders, with the relaxed crystal held. 15 runs were made, in cells of up to 30 atoms. The k-meshes have 18 to 36 points.", "The magnons are from linear spin-wave theory without anisotropy.", "The Curie–Weiss temperature is much rougher than an ordering temperature, and can have the wrong sign where couplings compete.", "A coupling's neighbours are the number of such pairs that an atom of its first site has, on average.", "With the same couplings, quantum spins S would have mean-field and Curie–Weiss temperatures (S + 1)/S times as large as these classical ones.", "With a U the couplings and magnons may still be too strong. Classical spins order too low, which can hide that in the temperature.", "The values leave out spin–orbit coupling.", "The remaining notes are on the crystal's structure and ground state.", "In our tests on five chlorides and bromides, the gap in r²SCAN with a U was up to 1.5 eV too narrow. We have tested no fluoride, whose gap may be several eV too narrow.", "With spin–orbit coupling a gap in r²SCAN+U is usually too narrow, so it needn't be nearer the real one than the gap without.", "r²SCAN+U can choose the wrong magnetic order, or give one to a crystal that really has none.", "With a U, an order of the d orbitals can distort a crystal far more than it really does."], "values": {"neel_temperature_K": 30, "mean_field_temperature_K": 56, "curie_weiss_temperature_K": -68, "model_keeps_the_order": true, "magnon_bandwidth_meV": 6.9, "fastest_magnon_speed_km_per_s": 2.6, "mean_spins_with_what_they_induce_μB": {"Fe": 4.0}, "chief_couplings": [{"pair": "Fe–Fe", "distance_Å": 4.16, "neighbours": 2, "spins": "opposed", "J_meV": -5.21}, {"pair": "Fe–Fe", "distance_Å": 4.24, "neighbours": 1, "spins": "opposed", "J_meV": -4.42}, {"pair": "Fe–Fe", "distance_Å": 5.99, "neighbours": 2, "spins": "parallel", "J_meV": -0.22}, {"pair": "Fe–Fe", "distance_Å": 6.03, "neighbours": 2, "spins": "parallel", "J_meV": -0.28}, {"pair": "Fe–Fe", "distance_Å": 6.03, "neighbours": 2, "spins": "parallel", "J_meV": -0.22}, {"pair": "Fe–Fe", "distance_Å": 6.1, "neighbours": 1, "spins": "opposed", "J_meV": -0.36}, {"pair": "Fe–Fe", "distance_Å": 6.13, "neighbours": 2, "spins": "opposed", "J_meV": -0.4}]}, "structure": {"cell": {"a": 10.475, "b": 5.989, "c": 7.371, "beta": 90.74}, "sites": [["Tl", "2a", 0, 0, 0], ["Tl", "4c", 0.1656, 0.49, 0.3312], ["Cd", "2b", 0, 0.989, 0.5], ["Fe", "4c", 0.1674, 0.4948, 0.8418], ["F", "2a", 0, 0.5013, 0], ["F", "4c", 0.087, 0.2453, 0.6775], ["F", "4c", 0.0893, 0.7273, 0.6773], ["F", "4c", 0.1697, 0.9896, 0.3235], ["F", "4c", 0.2482, 0.2603, 0.0016]], "relaxed_in": "r²SCAN+U (U = 2.5 eV on Fe)", "starting_structure": "a calculated one from the Alexandria database"}, "ground_state": {"method": "r²SCAN+U", "program": "dft", "energy_above_hull_meV_per_atom": 0, "magnetic_order": "antiferromagnetic"}, "notes_on_the_results": {"notes": ["They are fitted to E = −Σ J e·e over pairs of unit vectors, so a positive J favours parallel spins. There are 7 couplings, out to 6.1 Å, which take in those of longer bonds. The fit misses the energies by 0.04 meV per spin, where those energies span 16 meV per spin.", "All of one atom's couplings add up to: Fe +14.6 meV. In such a sum each counts as positive where it favours this order. In the model, parallel spins lie 16 meV per spin above this order, with the structure held.", "In the model this order is stable against every small turn, so no spiral, canting or other order lies lower.", "The remaining notes are on the crystal's structure and ground state.", "The crystal's relaxation began in space group P-3m1 with 15 atoms in the primitive cell, and didn't keep that symmetry."]}, "run_times": {"this_property": ["r²SCAN+U single point, 2 runs (15 atoms, 36 k-points, spin-polarised): 52 to 68 s each on 4 vCPUs (Intel Xeon).", "r²SCAN+U single point, 13 runs (30 atoms, spin-polarised): from 17 s (18 k-points) to 60 s (24 k-points) on 16 vCPUs (Intel Xeon), summing to 7.2 min.", "UppASD, classical Heisenberg Monte Carlo temperature scan with the model's ground state and spin waves (2 spins and 12 couplings per cell, supercells of some thousands of spins): 28 s on 16 vCPUs (AMD EPYC).", "Together these used 2.2 vCPU-hours."]}}